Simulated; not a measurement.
{"series": "A molecule breaks one of a surface atom's bonds (the etchant: HX; the proton's relay: H₂O; the surface: β-Si₃N₄(0001) with 6.0 X and 6.0 NH per nm²; the site: 1; the bond: to *NH (a back bond); the atom's end groups: X; the atom's bonds to the solid: 3)", "what_changes": "the halogen X", "about": "These values are gathered from the members' own records, and the series may have further members that aren't given here. A pair of members is compared in the methods that have both. The methods disagree on it if two put it in opposite orders, each by more than any stated margin, and it's otherwise too close to tell if one is within that margin. Signs are counted likewise. A percentage is null where the mean size is within the margin. Agreement between methods doesn't show that they're right.", "quantities": [{"quantity": "the barrier from the lowest earlier minimum on the surface to the saddle, in eV", "methods_and_checks": ["Plane-wave PAW DFT on slabs in VASP 6.6.1, with no zero-point terms. A learned potential proposed the structures, r²SCAN+rVV10 converged them, and any other method is a single point on those. Where 17 saddles from the same search were set against experiments, mostly for small molecules on silicon and metals, r²SCAN+rVV10's energy from the gas was off by 0.38 eV on average (70% of their mean size), and too low in 16. Against seven measured activation energies of eliminations from silanes, halodisilanes and germanes in the gas, r²SCAN+rVV10 with zero-point terms was off by 0.18 eV on average (8%), and missed our mark on the changes between like reactions (0.28 eV off, or about 100% of their mean size). On those molecules ωB97M-V (7%) and CCSD(T) (5%) met our marks. The highest step of one atom's removal didn't predict the measured activation energies of eight whole etches of Si and SiO₂, and missed our mark. Three of those, all by halogens or their atoms, had a stage for which no path to a stable product was found, and the other five were off by 0.8 eV on average (about 80%). These checks, and any counts of repeated searches, are from calculations in our DFT code, another code. The quickest 26 of 28 steps that were searched afresh in both codes had the same sort of outcome, though in one a search found only a part of the path. Their r²SCAN+rVV10 barriers and other energies differed by a mean 0.018 eV (under 2%), and by at most 0.05 eV but for two reaction energies (0.13 and 0.28 eV), whose searches probably found different products. The other 2 weren't compared. RPBE has no dispersion term, so can put a state that dispersion binds, as it does a large adsorbed molecule, far too high. The methods' agreement is therefore also counted without it. A value “on a cluster” is a hybrid's on the slab, corrected to the named method on a cluster that is cut from it, and so isn't independent of that hybrid's."], "members": [{"member": "F", "note": "Its own record lists a doubt. The bond may stay as a dative one, so this is an addition across it.", "r²SCAN+rVV10": 1.28, "CCSD(T) on a cluster": 1.56, "HSE06-D3(BJ)": 1.47, "rev-vdW-DF2": 1.32, "RPBE": 1.93, "ωB97M-V on a cluster": 1.46}, {"member": "Cl", "note": "Its own record lists a doubt. The bond may stay as a dative one, so this is an addition across it.", "r²SCAN+rVV10": 2.02, "CCSD(T) on a cluster": 2.2, "HSE06-D3(BJ)": 2.12, "rev-vdW-DF2": 1.97, "RPBE": 3.03, "ωB97M-V on a cluster": 2.08}], "agreement": {"margin": 0.03, "all methods but CCSD(T) on a cluster and RPBE and ωB97M-V on a cluster": {"on_each_member's_sign": {"agree": 2, "disagree": 0}, "on_each_pair's_order": {"agree": 1, "disagree": 0}}, "all methods": {"on_each_member's_sign": {"agree": 2, "disagree": 0}, "on_each_pair's_order": {"agree": 1, "disagree": 0}}, "HSE06-D3(BJ) against r²SCAN+rVV10": {"on_each_member's_sign": {"agree": 2, "disagree": 0}, "on_each_pair's_order": {"agree": 1, "disagree": 0}, "mean_difference": 0.145, "mean_absolute_difference_as_percent_of_the_mean_size": 8.8, "mean_absolute_difference_in_changes_between_members_as_percent_of_their_mean_size": 12.2}, "rev-vdW-DF2 against r²SCAN+rVV10": {"on_each_member's_sign": {"agree": 2, "disagree": 0}, "on_each_pair's_order": {"agree": 1, "disagree": 0}, "mean_difference": -0.005, "mean_absolute_difference_as_percent_of_the_mean_size": 2.7, "mean_absolute_difference_in_changes_between_members_as_percent_of_their_mean_size": 12.2}, "CCSD(T) on a cluster against r²SCAN+rVV10": {"on_each_member's_sign": {"agree": 2, "disagree": 0}, "on_each_pair's_order": {"agree": 1, "disagree": 0}, "mean_difference": 0.23, "mean_absolute_difference_as_percent_of_the_mean_size": 13.9, "mean_absolute_difference_in_changes_between_members_as_percent_of_their_mean_size": 13.5}, "RPBE against r²SCAN+rVV10": {"on_each_member's_sign": {"agree": 2, "disagree": 0}, "on_each_pair's_order": {"agree": 1, "disagree": 0}, "mean_difference": 0.83, "mean_absolute_difference_as_percent_of_the_mean_size": 50.3, "mean_absolute_difference_in_changes_between_members_as_percent_of_their_mean_size": 48.6}, "ωB97M-V on a cluster against r²SCAN+rVV10": {"on_each_member's_sign": {"agree": 2, "disagree": 0}, "on_each_pair's_order": {"agree": 1, "disagree": 0}, "mean_difference": 0.12, "mean_absolute_difference_as_percent_of_the_mean_size": 7.3, "mean_absolute_difference_in_changes_between_members_as_percent_of_their_mean_size": 16.2}}}, {"quantity": "the largest rise on the whole way from the reactants to the products, any desorption included, in eV", "methods_and_checks": ["Plane-wave PAW DFT on slabs in VASP 6.6.1, with no zero-point terms. A learned potential proposed the structures, r²SCAN+rVV10 converged them, and any other method is a single point on those. Where 17 saddles from the same search were set against experiments, mostly for small molecules on silicon and metals, r²SCAN+rVV10's energy from the gas was off by 0.38 eV on average (70% of their mean size), and too low in 16. Against seven measured activation energies of eliminations from silanes, halodisilanes and germanes in the gas, r²SCAN+rVV10 with zero-point terms was off by 0.18 eV on average (8%), and missed our mark on the changes between like reactions (0.28 eV off, or about 100% of their mean size). On those molecules ωB97M-V (7%) and CCSD(T) (5%) met our marks. The highest step of one atom's removal didn't predict the measured activation energies of eight whole etches of Si and SiO₂, and missed our mark. Three of those, all by halogens or their atoms, had a stage for which no path to a stable product was found, and the other five were off by 0.8 eV on average (about 80%). These checks, and any counts of repeated searches, are from calculations in our DFT code, another code. The quickest 26 of 28 steps that were searched afresh in both codes had the same sort of outcome, though in one a search found only a part of the path. Their r²SCAN+rVV10 barriers and other energies differed by a mean 0.018 eV (under 2%), and by at most 0.05 eV but for two reaction energies (0.13 and 0.28 eV), whose searches probably found different products. The other 2 weren't compared. RPBE has no dispersion term, so can put a state that dispersion binds, as it does a large adsorbed molecule, far too high. The methods' agreement is therefore also counted without it. A value “on a cluster” is a hybrid's on the slab, corrected to the named method on a cluster that is cut from it, and so isn't independent of that hybrid's."], "members": [{"member": "F", "note": "Its own record lists a doubt. The bond may stay as a dative one, so this is an addition across it.", "r²SCAN+rVV10": 1.28, "CCSD(T) on a cluster": 1.56, "HSE06-D3(BJ)": 1.47, "rev-vdW-DF2": 1.32, "RPBE": 1.93, "ωB97M-V on a cluster": 1.46}, {"member": "Cl", "note": "Its own record lists a doubt. The bond may stay as a dative one, so this is an addition across it. It includes the relay's own desorption.", "r²SCAN+rVV10": 2.37, "CCSD(T) on a cluster": 2.37, "HSE06-D3(BJ)": 2.31, "rev-vdW-DF2": 2.21, "RPBE": 3.05, "ωB97M-V on a cluster": 2.33}], "agreement": {"margin": 0.03, "all methods but CCSD(T) on a cluster and RPBE and ωB97M-V on a cluster": {"on_each_member's_sign": {"agree": 2, "disagree": 0}, "on_each_pair's_order": {"agree": 1, "disagree": 0}}, "all methods": {"on_each_member's_sign": {"agree": 2, "disagree": 0}, "on_each_pair's_order": {"agree": 1, "disagree": 0}}, "HSE06-D3(BJ) against r²SCAN+rVV10": {"on_each_member's_sign": {"agree": 2, "disagree": 0}, "on_each_pair's_order": {"agree": 1, "disagree": 0}, "mean_difference": 0.065, "mean_absolute_difference_as_percent_of_the_mean_size": 6.8, "mean_absolute_difference_in_changes_between_members_as_percent_of_their_mean_size": 22.9}, "rev-vdW-DF2 against r²SCAN+rVV10": {"on_each_member's_sign": {"agree": 2, "disagree": 0}, "on_each_pair's_order": {"agree": 1, "disagree": 0}, "mean_difference": -0.06, "mean_absolute_difference_as_percent_of_the_mean_size": 5.5, "mean_absolute_difference_in_changes_between_members_as_percent_of_their_mean_size": 18.3}, "CCSD(T) on a cluster against r²SCAN+rVV10": {"on_each_member's_sign": {"agree": 2, "disagree": 0}, "on_each_pair's_order": {"agree": 1, "disagree": 0}, "mean_difference": 0.14, "mean_absolute_difference_as_percent_of_the_mean_size": 7.7, "mean_absolute_difference_in_changes_between_members_as_percent_of_their_mean_size": 25.7}, "RPBE against r²SCAN+rVV10": {"on_each_member's_sign": {"agree": 2, "disagree": 0}, "on_each_pair's_order": {"agree": 1, "disagree": 0}, "mean_difference": 0.665, "mean_absolute_difference_as_percent_of_the_mean_size": 36.4, "mean_absolute_difference_in_changes_between_members_as_percent_of_their_mean_size": 2.8}, "ωB97M-V on a cluster against r²SCAN+rVV10": {"on_each_member's_sign": {"agree": 2, "disagree": 0}, "on_each_pair's_order": {"agree": 1, "disagree": 0}, "mean_difference": 0.07, "mean_absolute_difference_as_percent_of_the_mean_size": 6.0, "mean_absolute_difference_in_changes_between_members_as_percent_of_their_mean_size": 20.2}}}, {"quantity": "the saddle's energy from the gas, in eV", "methods_and_checks": ["Plane-wave PAW DFT on slabs in VASP 6.6.1, with no zero-point terms. A learned potential proposed the structures, r²SCAN+rVV10 converged them, and any other method is a single point on those. Where 17 saddles from the same search were set against experiments, mostly for small molecules on silicon and metals, r²SCAN+rVV10's energy from the gas was off by 0.38 eV on average (70% of their mean size), and too low in 16. Against seven measured activation energies of eliminations from silanes, halodisilanes and germanes in the gas, r²SCAN+rVV10 with zero-point terms was off by 0.18 eV on average (8%), and missed our mark on the changes between like reactions (0.28 eV off, or about 100% of their mean size). On those molecules ωB97M-V (7%) and CCSD(T) (5%) met our marks. The highest step of one atom's removal didn't predict the measured activation energies of eight whole etches of Si and SiO₂, and missed our mark. Three of those, all by halogens or their atoms, had a stage for which no path to a stable product was found, and the other five were off by 0.8 eV on average (about 80%). These checks, and any counts of repeated searches, are from calculations in our DFT code, another code. The quickest 26 of 28 steps that were searched afresh in both codes had the same sort of outcome, though in one a search found only a part of the path. Their r²SCAN+rVV10 barriers and other energies differed by a mean 0.018 eV (under 2%), and by at most 0.05 eV but for two reaction energies (0.13 and 0.28 eV), whose searches probably found different products. The other 2 weren't compared. RPBE has no dispersion term, so can put a state that dispersion binds, as it does a large adsorbed molecule, far too high. The methods' agreement is therefore also counted without it. A value “on a cluster” is a hybrid's on the slab, corrected to the named method on a cluster that is cut from it, and so isn't independent of that hybrid's."], "members": [{"member": "F", "note": "Its own record lists a doubt. The bond may stay as a dative one, so this is an addition across it.", "r²SCAN+rVV10": 0.21, "CCSD(T) on a cluster": 0.73, "HSE06-D3(BJ)": 0.56, "rev-vdW-DF2": 0.39, "RPBE": 1.59, "ωB97M-V on a cluster": 0.58}, {"member": "Cl", "note": "Its own record lists a doubt. The bond may stay as a dative one, so this is an addition across it.", "r²SCAN+rVV10": 1.41, "CCSD(T) on a cluster": 1.71, "HSE06-D3(BJ)": 1.53, "rev-vdW-DF2": 1.41, "RPBE": 2.93, "ωB97M-V on a cluster": 1.55}], "agreement": {"margin": 0.03, "all methods but CCSD(T) on a cluster and RPBE and ωB97M-V on a cluster": {"on_each_member's_sign": {"agree": 2, "disagree": 0}, "on_each_pair's_order": {"agree": 1, "disagree": 0}}, "all methods": {"on_each_member's_sign": {"agree": 2, "disagree": 0}, "on_each_pair's_order": {"agree": 1, "disagree": 0}}, "HSE06-D3(BJ) against r²SCAN+rVV10": {"on_each_member's_sign": {"agree": 2, "disagree": 0}, "on_each_pair's_order": {"agree": 1, "disagree": 0}, "mean_difference": 0.235, "mean_absolute_difference_as_percent_of_the_mean_size": 29.0, "mean_absolute_difference_in_changes_between_members_as_percent_of_their_mean_size": 19.2}, "rev-vdW-DF2 against r²SCAN+rVV10": {"on_each_member's_sign": {"agree": 2, "disagree": 0}, "on_each_pair's_order": {"agree": 1, "disagree": 0}, "mean_difference": 0.09, "mean_absolute_difference_as_percent_of_the_mean_size": 11.1, "mean_absolute_difference_in_changes_between_members_as_percent_of_their_mean_size": 15.0}, "CCSD(T) on a cluster against r²SCAN+rVV10": {"on_each_member's_sign": {"agree": 2, "disagree": 0}, "on_each_pair's_order": {"agree": 1, "disagree": 0}, "mean_difference": 0.41, "mean_absolute_difference_as_percent_of_the_mean_size": 50.6, "mean_absolute_difference_in_changes_between_members_as_percent_of_their_mean_size": 18.3}, "RPBE against r²SCAN+rVV10": {"on_each_member's_sign": {"agree": 2, "disagree": 0}, "on_each_pair's_order": {"agree": 1, "disagree": 0}, "mean_difference": 1.45, "mean_absolute_difference_as_percent_of_the_mean_size": 179.0, "mean_absolute_difference_in_changes_between_members_as_percent_of_their_mean_size": 11.7}, "ωB97M-V on a cluster against r²SCAN+rVV10": {"on_each_member's_sign": {"agree": 2, "disagree": 0}, "on_each_pair's_order": {"agree": 1, "disagree": 0}, "mean_difference": 0.255, "mean_absolute_difference_as_percent_of_the_mean_size": 31.5, "mean_absolute_difference_in_changes_between_members_as_percent_of_their_mean_size": 19.2}}}, {"quantity": "the adsorption energy, in eV", "methods_and_checks": ["Plane-wave PAW DFT on slabs in VASP 6.6.1, with no zero-point terms. A learned potential proposed the structures, r²SCAN+rVV10 converged them, and any other method is a single point on those. Where 17 saddles from the same search were set against experiments, mostly for small molecules on silicon and metals, r²SCAN+rVV10's energy from the gas was off by 0.38 eV on average (70% of their mean size), and too low in 16. Against seven measured activation energies of eliminations from silanes, halodisilanes and germanes in the gas, r²SCAN+rVV10 with zero-point terms was off by 0.18 eV on average (8%), and missed our mark on the changes between like reactions (0.28 eV off, or about 100% of their mean size). On those molecules ωB97M-V (7%) and CCSD(T) (5%) met our marks. The highest step of one atom's removal didn't predict the measured activation energies of eight whole etches of Si and SiO₂, and missed our mark. Three of those, all by halogens or their atoms, had a stage for which no path to a stable product was found, and the other five were off by 0.8 eV on average (about 80%). These checks, and any counts of repeated searches, are from calculations in our DFT code, another code. The quickest 26 of 28 steps that were searched afresh in both codes had the same sort of outcome, though in one a search found only a part of the path. Their r²SCAN+rVV10 barriers and other energies differed by a mean 0.018 eV (under 2%), and by at most 0.05 eV but for two reaction energies (0.13 and 0.28 eV), whose searches probably found different products. The other 2 weren't compared. RPBE has no dispersion term, so can put a state that dispersion binds, as it does a large adsorbed molecule, far too high. The methods' agreement is therefore also counted without it. A value “on a cluster” is a hybrid's on the slab, corrected to the named method on a cluster that is cut from it, and so isn't independent of that hybrid's."], "members": [{"member": "F", "note": "Its own record lists a doubt. The bond may stay as a dative one, so this is an addition across it.", "r²SCAN+rVV10": -1.07, "CCSD(T) on a cluster": -0.82, "HSE06-D3(BJ)": -0.91, "rev-vdW-DF2": -0.93, "RPBE": -0.34, "ωB97M-V on a cluster": -0.88}, {"member": "Cl", "note": "Its own record lists a doubt. The bond may stay as a dative one, so this is an addition across it.", "r²SCAN+rVV10": -0.61, "CCSD(T) on a cluster": -0.5, "HSE06-D3(BJ)": -0.59, "rev-vdW-DF2": -0.56, "RPBE": -0.1, "ωB97M-V on a cluster": -0.53}], "agreement": {"margin": 0.03, "all methods but CCSD(T) on a cluster and RPBE and ωB97M-V on a cluster": {"on_each_member's_sign": {"agree": 2, "disagree": 0}, "on_each_pair's_order": {"agree": 1, "disagree": 0}}, "all methods": {"on_each_member's_sign": {"agree": 2, "disagree": 0}, "on_each_pair's_order": {"agree": 1, "disagree": 0}}, "HSE06-D3(BJ) against r²SCAN+rVV10": {"on_each_member's_sign": {"agree": 2, "disagree": 0}, "on_each_pair's_order": {"agree": 1, "disagree": 0}, "mean_difference": 0.09, "mean_absolute_difference_as_percent_of_the_mean_size": 10.7, "mean_absolute_difference_in_changes_between_members_as_percent_of_their_mean_size": 30.4}, "rev-vdW-DF2 against r²SCAN+rVV10": {"on_each_member's_sign": {"agree": 2, "disagree": 0}, "on_each_pair's_order": {"agree": 1, "disagree": 0}, "mean_difference": 0.095, "mean_absolute_difference_as_percent_of_the_mean_size": 11.3, "mean_absolute_difference_in_changes_between_members_as_percent_of_their_mean_size": 19.6}, "CCSD(T) on a cluster against r²SCAN+rVV10": {"on_each_member's_sign": {"agree": 2, "disagree": 0}, "on_each_pair's_order": {"agree": 1, "disagree": 0}, "mean_difference": 0.18, "mean_absolute_difference_as_percent_of_the_mean_size": 21.4, "mean_absolute_difference_in_changes_between_members_as_percent_of_their_mean_size": 30.4}, "RPBE against r²SCAN+rVV10": {"on_each_member's_sign": {"agree": 2, "disagree": 0}, "on_each_pair's_order": {"agree": 1, "disagree": 0}, "mean_difference": 0.62, "mean_absolute_difference_as_percent_of_the_mean_size": 73.8, "mean_absolute_difference_in_changes_between_members_as_percent_of_their_mean_size": 47.8}, "ωB97M-V on a cluster against r²SCAN+rVV10": {"on_each_member's_sign": {"agree": 2, "disagree": 0}, "on_each_pair's_order": {"agree": 1, "disagree": 0}, "mean_difference": 0.135, "mean_absolute_difference_as_percent_of_the_mean_size": 16.1, "mean_absolute_difference_in_changes_between_members_as_percent_of_their_mean_size": 23.9}}}, {"quantity": "the reaction energy, in eV", "methods_and_checks": ["Plane-wave PAW DFT on slabs in VASP 6.6.1, with no zero-point terms. A learned potential proposed the structures, r²SCAN+rVV10 converged them, and any other method is a single point on those. Where 17 saddles from the same search were set against experiments, mostly for small molecules on silicon and metals, r²SCAN+rVV10's energy from the gas was off by 0.38 eV on average (70% of their mean size), and too low in 16. Against seven measured activation energies of eliminations from silanes, halodisilanes and germanes in the gas, r²SCAN+rVV10 with zero-point terms was off by 0.18 eV on average (8%), and missed our mark on the changes between like reactions (0.28 eV off, or about 100% of their mean size). On those molecules ωB97M-V (7%) and CCSD(T) (5%) met our marks. The highest step of one atom's removal didn't predict the measured activation energies of eight whole etches of Si and SiO₂, and missed our mark. Three of those, all by halogens or their atoms, had a stage for which no path to a stable product was found, and the other five were off by 0.8 eV on average (about 80%). These checks, and any counts of repeated searches, are from calculations in our DFT code, another code. The quickest 26 of 28 steps that were searched afresh in both codes had the same sort of outcome, though in one a search found only a part of the path. Their r²SCAN+rVV10 barriers and other energies differed by a mean 0.018 eV (under 2%), and by at most 0.05 eV but for two reaction energies (0.13 and 0.28 eV), whose searches probably found different products. The other 2 weren't compared. RPBE has no dispersion term, so can put a state that dispersion binds, as it does a large adsorbed molecule, far too high. The methods' agreement is therefore also counted without it. A value “on a cluster” is a hybrid's on the slab, corrected to the named method on a cluster that is cut from it, and so isn't independent of that hybrid's."], "members": [{"member": "F", "note": "Its own record lists a doubt. The bond may stay as a dative one, so this is an addition across it.", "r²SCAN+rVV10": 0.14, "CCSD(T) on a cluster": 0.34, "HSE06-D3(BJ)": 0.32, "rev-vdW-DF2": 0.23, "RPBE": 0.77, "ωB97M-V on a cluster": 0.28}, {"member": "Cl", "note": "Its own record lists a doubt. The bond may stay as a dative one, so this is an addition across it.", "r²SCAN+rVV10": 1.76, "CCSD(T) on a cluster": 1.87, "HSE06-D3(BJ)": 1.72, "rev-vdW-DF2": 1.65, "RPBE": 2.46, "ωB97M-V on a cluster": 1.8}], "agreement": {"margin": 0.03, "all methods but CCSD(T) on a cluster and RPBE and ωB97M-V on a cluster": {"on_each_member's_sign": {"agree": 2, "disagree": 0}, "on_each_pair's_order": {"agree": 1, "disagree": 0}}, "all methods": {"on_each_member's_sign": {"agree": 2, "disagree": 0}, "on_each_pair's_order": {"agree": 1, "disagree": 0}}, "HSE06-D3(BJ) against r²SCAN+rVV10": {"on_each_member's_sign": {"agree": 2, "disagree": 0}, "on_each_pair's_order": {"agree": 1, "disagree": 0}, "mean_difference": 0.07, "mean_absolute_difference_as_percent_of_the_mean_size": 11.6, "mean_absolute_difference_in_changes_between_members_as_percent_of_their_mean_size": 13.6}, "rev-vdW-DF2 against r²SCAN+rVV10": {"on_each_member's_sign": {"agree": 2, "disagree": 0}, "on_each_pair's_order": {"agree": 1, "disagree": 0}, "mean_difference": -0.01, "mean_absolute_difference_as_percent_of_the_mean_size": 10.5, "mean_absolute_difference_in_changes_between_members_as_percent_of_their_mean_size": 12.3}, "CCSD(T) on a cluster against r²SCAN+rVV10": {"on_each_member's_sign": {"agree": 2, "disagree": 0}, "on_each_pair's_order": {"agree": 1, "disagree": 0}, "mean_difference": 0.155, "mean_absolute_difference_as_percent_of_the_mean_size": 16.3, "mean_absolute_difference_in_changes_between_members_as_percent_of_their_mean_size": 5.6}, "RPBE against r²SCAN+rVV10": {"on_each_member's_sign": {"agree": 2, "disagree": 0}, "on_each_pair's_order": {"agree": 1, "disagree": 0}, "mean_difference": 0.665, "mean_absolute_difference_as_percent_of_the_mean_size": 70.0, "mean_absolute_difference_in_changes_between_members_as_percent_of_their_mean_size": 4.3}, "ωB97M-V on a cluster against r²SCAN+rVV10": {"on_each_member's_sign": {"agree": 2, "disagree": 0}, "on_each_pair's_order": {"agree": 1, "disagree": 0}, "mean_difference": 0.09, "mean_absolute_difference_as_percent_of_the_mean_size": 9.5, "mean_absolute_difference_in_changes_between_members_as_percent_of_their_mean_size": 6.2}}}]}